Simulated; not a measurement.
{"material": "amorphous Ta₈₆Ge₁₄ oxide", "family": "optical oxide films and glasses", "design": {"base": "Ta", "second": "Ge", "second_percent": 14, "third": null, "third_percent": 0, "fourth": null, "fourth_percent": 0}, "nominal_atomic_percent": {"Ge": 4.08, "O": 70.85, "Ta": 25.07}, "method": "One cell of this glass, which learned potentials quenched from the melt and DFT then relaxed. One cell's values scatter about the glass's. Springs kept the hot anions from pairing. So fast a quench leaves more disorder than a real glass has, and the composition may really crystallise or unmix. VASP then calculated the cells in r²SCAN+rVV10 at one k-point, without spin. A cell counts as relaxed if no force is over 0.15 eV/Å. A learned potential proposes how the ions follow a strain or a field, and directions in which it slides are pinned. That can leave one cell's modulus a fifth too high. The moduli are Voigt's averages, an upper bound. Neighbours are counted within 1.32 times the cation's usual distance to its three nearest anions, and their means are over the cations. The mean bond length averages each kind of bond's median. The formation energy is from the elements' crystals and molecules, whose runs had their own cutoff and k-meshes, with no correction. The electrons' responses are plain r²SCAN's. The spectrum is of independent electrons on a finer mesh, with the empty bands raised by HSE06's shift. Tauc's line is fitted where α is 30,000 to 200,000 per cm, and no gap is given where it ends well below the cells' lowest transitions. The index is at 633 nm, from ε∞ in a finite field, with that spectrum's dispersion.", "check_against_measurements": {"summary": "Against measurements on dense films and bulk glasses of oxides and oxynitrides, this method's mean error, and its root-mean-square error in a change, were: density 1% low and 5% (45 cases); Young's modulus 18% low and 21% (29 cases); index 1% high and 3% (34 cases); dielectric constant κ 3% low and 37% (76 cases); Tauc gap 13% low and 23% (31 cases, and 1 with no value). Over amorphous materials of all sorts, they were 1% high and 2% for 50 bond lengths, and 1% high and 13% for 53 coordination numbers. No formation energy or thermal conductivity was compared.", "properties": {"density": {"bar": "met", "least_change_taken_as_resolved": "12%"}, "Young's modulus": {"bar": "missed, with an error in a change of 21% (23% among films), against a bar of 11% and 64% for predicting no change", "least_change_taken_as_resolved": "26%"}, "refractive index": {"bar": "missed, with an error in a change of 4.1% among films, against a bar of 3.5% and 19% for predicting no change", "least_change_taken_as_resolved": "7%"}, "dielectric constant κ": {"bar": "missed, with an error in a change of 37% (45% among films), against a bar of 15% and 90% for predicting no change", "least_change_taken_as_resolved": "57%"}, "Tauc gap": {"bar": "missed, with an error in a change of 23%, against a bar of 9% and 39% for predicting no change", "least_change_taken_as_resolved": "26%"}, "mean bond length": {"bar": "missed, with an error in a change of 2.7% among films, against a bar of 2% and 22% for predicting no change", "least_change_taken_as_resolved": "4%"}, "mean coordination number": {"bar": "missed, with an error in a change of 13% (15% among films), against a bar of 10% and 69% for predicting no change", "least_change_taken_as_resolved": "17%"}}}, "atoms_in_the_cell": {"Ge": 4, "O": 73, "Ta": 26}, "density_g_per_cm3": 6.764, "youngs_modulus_gpa": 83.006, "mean_coordination": 5.267, "mean_bond_length_angstrom": 1.923, "formation_energy_ev_per_atom": -2.858, "static_dielectric_constant": 18.032, "refractive_index": 2.025, "tauc_gap_ev": 4.623, "bulk_modulus_gpa": 60.532, "shear_modulus_gpa": 32.642, "electronic_dielectric_constant": 3.939, "hse06_gap_between_levels_at_gamma_ev": 4.473, "failures": [], "structure_from_the_learned_potential": {"cubic_cell_side_angstrom": 11.569, "positions_angstrom": {"Ge": [[11.554, 6.581, 1.49], [2.687, 1.665, 2.121], [2.224, 10.784, 6.832], [2.147, 4.799, 5.153]], "O": [[0.933, 2.012, 2.317], [3.271, 9.696, 7.86], [9.822, 5.785, 10.023], [5.39, 2.938, 4.334], [8.397, 1.641, 0.17], [0.544, 7.42, 2.881], [2.321, 10.31, 10.48], [11.45, 10.139, 3.49], [10.556, 2.963, 5.5], [9.169, 8.294, 0.361], [0.243, 0.326, 9.873], [3.114, 6.859, 1.493], [0.095, 6.449, 8.186], [0.085, 7.313, 11.473], [5.986, 0.203, 4.394], [9.251, 0.619, 9.318], [4.77, 2.151, 6.721], [2.892, 7.304, 9.616], [7.542, 0.159, 2.145], [10.175, 2.875, 1.603], [0.727, 10.297, 7.682], [0.55, 0.936, 4.755], [7.43, 3.133, 2.597], [1.922, 10.154, 5.235], [7.445, 6.0, 3.02], [7.616, 8.771, 2.461], [10.55, 3.246, 10.555], [5.712, 5.603, 5.248], [1.006, 4.753, 10.03], [7.909, 4.091, 10.441], [10.568, 9.414, 9.589], [9.255, 7.391, 6.08], [2.043, 3.122, 5.468], [9.7, 0.934, 3.298], [8.011, 1.837, 6.473], [0.11, 11.384, 1.148], [7.159, 6.491, 0.244], [0.735, 4.935, 1.245], [6.605, 3.942, 7.264], [2.454, 9.342, 2.625], [8.088, 4.247, 4.941], [9.86, 6.238, 1.864], [3.422, 5.536, 6.094], [2.631, 7.609, 4.802], [3.343, 3.125, 1.545], [9.393, 3.237, 8.382], [5.2, 9.991, 2.403], [6.205, 11.561, 7.477], [4.895, 7.527, 3.346], [5.241, 9.529, 9.193], [10.896, 1.002, 7.264], [8.382, 7.562, 9.434], [2.595, 5.0, 3.48], [2.9, 0.377, 0.985], [4.031, 11.309, 6.176], [6.115, 5.798, 9.002], [0.465, 3.502, 7.756], [6.899, 8.967, 7.263], [5.221, 4.947, 2.389], [0.117, 8.207, 5.645], [3.259, 1.123, 3.673], [2.006, 0.955, 7.13], [3.741, 4.605, 8.501], [9.503, 10.197, 7.214], [4.263, 8.798, 0.082], [0.546, 5.507, 5.403], [5.004, 9.036, 5.536], [4.982, 7.105, 7.139], [3.562, 4.987, 11.353], [9.859, 5.127, 7.106], [7.935, 9.926, 4.739], [6.835, 2.008, 9.338], [1.352, 2.121, 11.347]], "Ta": [[0.093, 3.272, 0.564], [3.59, 9.064, 9.926], [11.447, 0.399, 3.136], [8.437, 9.068, 6.3], [9.049, 3.476, 6.328], [6.502, 4.465, 3.845], [3.946, 8.528, 1.984], [3.499, 5.01, 1.841], [1.326, 0.161, 11.378], [6.457, 1.906, 7.517], [2.723, 5.435, 9.83], [4.592, 1.259, 4.976], [7.636, 5.891, 10.084], [0.664, 2.058, 6.397], [10.064, 7.851, 10.401], [1.179, 8.815, 4.136], [6.821, 10.405, 3.192], [8.647, 2.245, 9.961], [10.778, 11.094, 8.456], [11.049, 6.637, 6.443], [8.544, 1.84, 2.004], [8.181, 7.132, 1.731], [10.897, 4.544, 8.865], [5.183, 5.252, 7.348], [4.408, 7.275, 5.188], [5.202, 9.979, 7.249]]}}, "structure_relaxed_by_dft": {"cubic_cell_side_angstrom": 11.48, "positions_angstrom": {"Ge": [[11.427, 6.453, 1.437], [2.731, 1.547, 2.105], [2.192, 10.612, 6.711], [2.198, 4.821, 5.167]], "O": [[1.003, 2.008, 2.338], [3.141, 9.471, 7.773], [9.791, 5.693, 9.93], [5.279, 2.998, 4.501], [8.038, 1.773, 0.35], [0.483, 7.279, 2.843], [2.217, 10.177, 10.352], [11.329, 10.144, 3.256], [10.6, 3.11, 5.363], [9.225, 8.098, 0.293], [0.478, 0.637, 9.559], [2.995, 6.743, 1.45], [11.283, 7.347, 8.344], [0.202, 7.219, 11.363], [5.963, 0.299, 4.453], [9.267, 0.687, 9.468], [4.691, 1.849, 6.833], [2.907, 7.218, 9.575], [7.233, 11.422, 2.214], [10.113, 2.242, 1.829], [0.662, 10.227, 7.576], [0.434, 0.971, 4.632], [7.354, 2.968, 2.925], [1.795, 10.116, 5.087], [7.404, 5.776, 2.793], [7.475, 8.62, 2.497], [10.359, 3.136, 10.668], [5.991, 5.872, 5.288], [0.991, 4.878, 9.75], [7.73, 4.148, 10.189], [10.696, 9.67, 9.867], [9.177, 7.251, 6.122], [2.118, 3.133, 5.51], [9.358, 0.657, 3.533], [7.97, 1.892, 6.355], [11.45, 0.014, 0.973], [7.073, 6.549, 0.077], [0.639, 4.77, 1.198], [6.272, 3.834, 7.224], [2.253, 9.297, 2.339], [8.079, 4.364, 5.127], [9.752, 6.072, 1.817], [3.713, 5.493, 5.728], [2.715, 7.708, 4.55], [3.468, 3.008, 1.632], [9.233, 3.114, 8.375], [4.964, 9.911, 2.483], [6.3, 11.221, 7.291], [4.945, 7.433, 3.072], [5.196, 9.496, 9.061], [10.696, 1.034, 7.098], [8.574, 7.669, 9.259], [2.254, 4.926, 3.419], [2.856, 0.346, 0.862], [4.009, 10.973, 6.1], [6.351, 6.129, 8.592], [0.434, 3.27, 7.81], [6.865, 8.681, 7.196], [5.007, 4.912, 2.687], [0.023, 8.17, 5.425], [3.215, 0.97, 3.661], [2.018, 0.889, 6.931], [3.818, 4.792, 8.309], [9.377, 10.078, 7.454], [4.262, 8.743, 0.021], [0.89, 5.648, 5.971], [5.424, 9.079, 5.04], [4.665, 7.551, 6.896], [3.545, 4.833, 11.303], [10.036, 5.08, 7.263], [8.002, 9.831, 4.775], [6.709, 1.816, 9.269], [1.381, 2.213, 11.288]], "Ta": [[0.047, 3.025, 0.785], [3.538, 9.01, 9.758], [11.149, 0.511, 3.024], [8.426, 8.969, 6.357], [9.122, 3.456, 6.346], [6.559, 4.508, 3.881], [3.813, 8.462, 1.841], [3.377, 4.905, 1.894], [1.285, 0.187, 11.174], [6.446, 1.607, 7.431], [2.783, 5.371, 9.75], [4.529, 1.316, 4.975], [7.747, 6.0, 9.882], [0.673, 2.026, 6.288], [10.289, 7.9, 10.136], [1.101, 8.808, 3.927], [6.557, 10.114, 3.436], [8.412, 2.228, 10.044], [10.715, 11.133, 8.417], [10.994, 6.802, 6.61], [8.236, 1.543, 2.209], [8.151, 7.137, 1.563], [10.772, 4.245, 8.978], [5.308, 5.379, 7.177], [4.495, 7.331, 4.918], [5.115, 9.631, 7.07]]}}, "run_times": ["melt and quench on the learned potential PET-MAD-S 1.6 (with VASP's single points, to correct its pressure), 6 runs (96 to 103 atoms): 6,689 to 8,883 s each on 4 vCPUs (AMD EPYC).", "r²SCAN+rVV10 relaxation in VASP, 6 runs (96 to 103 atoms): 1,375 to 3,792 s each on 16 vCPUs (AMD EPYC).", "r²SCAN response to a field in VASP, 4 runs (96 to 103 atoms): 1,722 to 3,250 s each on 16 vCPUs (AMD EPYC, Intel Xeon).", "r²SCAN response to a field in VASP (again, by damped steps, as the Born charges had missed their sum rule), 2 runs (96 to 103 atoms): 1,772 to 4,249 s each on 16 vCPUs (AMD EPYC, Intel Xeon).", "r²SCAN+rVV10 force constants in VASP, 4 runs (96 to 103 atoms): 1,149 to 1,497 s each on 16 vCPUs (AMD EPYC, Intel Xeon).", "r²SCAN+rVV10 elastic constants in VASP, 6 runs (96 to 103 atoms): 1,519 to 2,651 s each on 16 vCPUs (AMD EPYC, Intel Xeon).", "HSE06 levels in VASP, 4 runs (96 to 103 atoms): 270 to 403 s each on 16 vCPUs (AMD EPYC, Intel Xeon).", "r²SCAN optical spectrum in VASP, 4 runs (96 to 103 atoms): 629 to 1,056 s each on 16 vCPUs (AMD EPYC, Intel Xeon)."]}